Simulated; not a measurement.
{"formula": "Cu3Au2Ge", "space_group": "Cmmm", "property": "Mössbauer parameters", "of": {"nucleus": "197Au"}, "method": {"name": "r²SCAN", "program": "dft", "known_error": "Those of linear gold(I) were 11 to 38% too small, and those of square-planar gold(III) up to 1.9 mm/s off, most of all where the measured one is near zero."}, "notes": ["Spin–orbit coupling is left out, which can move the gradients at and beside Au. In our tests it moved some heavy elements' by next to nothing, and Bi's in Bi₂Se₃ by over half."], "caution": "Some of these results are doubtful; see the notes after them.", "structure": {"cell": {"a": 4, "b": 12.064, "c": 7.138}, "sites": [["Cu", "4k", 0, 0, 0.2487], ["Cu", "8n", 0, 0.3265, 0.2621], ["Au", "2b", 0.5, 0, 0], ["Au", "2c", 0.5, 0, 0.5], ["Au", "4i", 0, 0.1665, 0], ["Ge", "4j", 0, 0.1582, 0.5]], "relaxed_in": "r²SCAN", "starting_structure": "a calculated one from the Alexandria database"}, "values": {"sites": {"Au1": {"isomer_shift_mm_per_s": null, "quadrupole_splitting_mm_per_s": 1.18, "Vzz_1e21_V_per_m2": 10.5, "asymmetry": 0.61, "Vzz_axis": "along c"}, "Au2": {"isomer_shift_mm_per_s": null, "quadrupole_splitting_mm_per_s": null}, "Au3": {"isomer_shift_mm_per_s": null, "quadrupole_splitting_mm_per_s": 1.13, "Vzz_1e21_V_per_m2": 10.5, "asymmetry": 0.37, "Vzz_axis": "along c"}}}, "ground_state": {"method": "r²SCAN", "program": "dft", "energy_above_hull_meV_per_atom": 74, "magnetic_order": "none"}, "notes_on_the_results": {"notes": ["The parameters are for atoms at rest. Velocities are for the γ ray of 77.3 keV. The splitting has the sign of eQVzz, for the ground level's tabulated quadrupole moment Q of +547 mb (Stone, IAEA, INDC(NDS)-0833, 2021). A site's number counts its element's sites in the structure's order.", "At Au1 the isomer shift comes out as +0.99 mm/s.", "At Au1, a coarser mesh of k-points changes the quadrupole splitting by 0.08 mm/s.", "At Au2 the isomer shift comes out as +1.85 mm/s.", "At Au2 the quadrupole splitting comes out as 0.29 mm/s in size. That isn't given as a value, since a coarser mesh of k-points changes it by 0.13 mm/s.", "At Au3 the isomer shift comes out as +1.29 mm/s.", "By Löwdin's projections in the DFT code, Au1's d orbitals hold 9.75 electrons, and dxy + dx²−y² − (dxz + dyz)/2 − dz² is −0.01, with z along the axis of Vzz; Au3's d orbitals hold 9.75 electrons, and dxy + dx²−y² − (dxz + dyz)/2 − dz² is −0.01, with z along the axis of Vzz. These counts move charge from anions to cations, so they compare only between sites with like neighbours, and to about 0.03 electron. A positive imbalance makes Vzz more positive, but uneven p orbitals, which aren't counted, often outweigh it.", "The isomer shift is against a source in Pt, from the density at the nucleus by a straight line that is fitted to the measured shifts of 12 sites. It misses those by nearly a fifth of their range, so the shift isn't given as a value.", "The remaining notes are on the crystal's structure and ground state.", "The crystal's relaxation began in space group C2/m with 12 atoms in the primitive cell, and ended within 0.03 Å of the higher symmetry of space group Cmmm."]}, "run_times": {"this_property": ["r²SCAN single point with electric field gradients (12 atoms, 1,080 k-points): 66 s on 16 vCPUs (Intel Xeon).", "r²SCAN single point with electric field gradients on a coarser k-mesh as a check (12 atoms, 540 k-points): 76 s on 4 vCPUs (Intel Xeon).", "r²SCAN single point (12 atoms, 480 k-points): 45 s on 16 vCPUs (Intel Xeon).", "Together these used 35 vCPU-minutes."]}}